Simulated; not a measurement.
{"formula": "LaB", "space_group": "Cmcm", "property": "electric field gradients and quadrupole couplings", "method": {"name": "r²SCAN+rVV10", "program": "dft", "known_error": "In our tests on 74 crystals, 83 quadrupole couplings of various elements lay typically 10% from the measured ones, and within 25% four times in five, though small ones can be far off."}, "notes": ["The gradients are for atoms at rest. Vzz is the tensor's principal value of largest size. A coupling is the size of eQVzz/h, for the isotope's tabulated quadrupole moment Q (Stone, IAEA, INDC(NDS)-0833, 2021)."], "caution": "Some of these results are doubtful; see the notes after them.", "structure": {"cell": {"a": 3.757, "b": 14.753, "c": 3.197}, "sites": [["La", "4c", 0, 0.1207, 0.25], ["B", "4c", 0, 0.4824, 0.25]], "relaxed_in": "r²SCAN+rVV10", "starting_structure": "a calculated one from the Alexandria database"}, "values": {"sites": {"La": {"Vzz_1e21_V_per_m2": 27.2, "asymmetry": 0.39, "isotope": "139La", "quadrupole_coupling_size_MHz": 135, "highest_NQR_line_MHz": 28.6}, "B": {"Vzz_1e21_V_per_m2": -1.43, "asymmetry": 0.07, "Vzz_axis": "along c", "isotope": "11B", "quadrupole_coupling_size_MHz": 1.41, "highest_NQR_line_MHz": 0.703}}}, "ground_state": {"method": "r²SCAN+rVV10", "program": "dft", "energy_above_hull_meV_per_atom": 38, "magnetic_order": "none"}, "notes_on_the_results": {"notes": ["By Löwdin's projections, B's p orbital along the axis of Vzz holds 0.92 electrons, and the two across it 0.79 each on average. These counts move charge from anions to cations, so they compare only between sites with like neighbours, and to about 0.03 electron. In our tests an imbalance of under 0.2 electron followed the gradient poorly.", "At La, a coarser mesh of k-points may change the gradient by up to a quarter, or by 0.04 × 10²¹ V/m² where it is small."]}, "run_times": {"this_property": ["r²SCAN+rVV10 single point with electric field gradients, 2 runs (4 atoms): 11 s (4,352 k-points) and 17 s (11,400 k-points) on 16 vCPUs (AMD EPYC).", "r²SCAN+rVV10 single point (4 atoms, 2,376 k-points): 8 s on 16 vCPUs (AMD EPYC).", "Together these used 9.6 vCPU-minutes."]}}